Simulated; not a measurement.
{"formula": "Hf3Cu2Zn9", "space_group": "Immm", "property": "electric field gradients and quadrupole couplings", "method": {"name": "r²SCAN", "program": "dft", "known_error": "In our tests on 74 crystals, 83 quadrupole couplings of various elements lay typically 10% from the measured ones, and within 25% four times in five, though small ones can be far off."}, "notes": ["The gradients are for atoms at rest. Vzz is the tensor's principal value of largest size. A coupling is the size of eQVzz/h, for the isotope's tabulated quadrupole moment Q (Stone, IAEA, INDC(NDS)-0833, 2021). A site's number counts its element's sites in the structure's order.", "Spin–orbit coupling is left out, which can move the gradients at and beside Hf. In our tests it moved some heavy elements' by next to nothing, and Bi's in Bi₂Se₃ by over half."], "structure": {"cell": {"a": 4.142, "b": 8.855, "c": 11.553}, "sites": [["Hf", "2a", 0, 0, 0], ["Hf", "4i", 0, 0, 0.2885], ["Cu", "4h", 0, 0.1569, 0.5], ["Zn", "2d", 0.5, 0, 0.5], ["Zn", "8l", 0, 0.2814, 0.14], ["Zn", "8l", 0, 0.3635, 0.3549]], "relaxed_in": "r²SCAN", "starting_structure": "a calculated one from the Alexandria database"}, "values": {"sites": {"Hf1": {"Vzz_1e21_V_per_m2": -27.3, "asymmetry": 0.43, "isotope": "177Hf", "quadrupole_coupling_size_MHz": 2221, "highest_NQR_line_MHz": 467}, "Hf2": {"Vzz_1e21_V_per_m2": -17.0, "asymmetry": 0.35, "isotope": "177Hf", "quadrupole_coupling_size_MHz": 1388, "highest_NQR_line_MHz": 294}, "Cu": {"Vzz_1e21_V_per_m2": -1.36, "asymmetry": 0.16, "Vzz_axis": "along c", "isotope": "63Cu", "quadrupole_coupling_size_MHz": 7.23, "highest_NQR_line_MHz": 3.63}, "Zn1": {"Vzz_1e21_V_per_m2": -2.72, "asymmetry": 0.04, "isotope": "67Zn", "quadrupole_coupling_size_MHz": 8.04, "highest_NQR_line_MHz": 2.41}, "Zn2": {"Vzz_1e21_V_per_m2": 4.05, "asymmetry": 0.43, "isotope": "67Zn", "quadrupole_coupling_size_MHz": 12.0, "highest_NQR_line_MHz": 3.47}, "Zn3": {"Vzz_1e21_V_per_m2": 3.21, "asymmetry": 0.64, "isotope": "67Zn", "quadrupole_coupling_size_MHz": 9.48, "highest_NQR_line_MHz": 2.66}}}, "ground_state": {"method": "r²SCAN", "program": "dft", "energy_above_hull_meV_per_atom": 30, "magnetic_order": "none"}, "notes_on_the_results": {"notes": ["By Löwdin's projections, Cu's d orbitals hold 9.75 electrons, and dxy + dx²−y² − (dxz + dyz)/2 − dz² is +0.03, with z along the axis of Vzz. These counts move charge from anions to cations, so they compare only between sites with like neighbours, and to about 0.03 electron. A positive imbalance makes Vzz more positive, but uneven p orbitals, which aren't counted, often outweigh it.", "At Hf1, Hf2, Zn1, Zn2 and Zn3, a coarser mesh of k-points may change the gradient by up to a quarter, or by 0.04 × 10²¹ V/m² where it is small."]}, "run_times": {"this_property": ["r²SCAN single point with electric field gradients, 2 runs (14 atoms): 17 s (432 k-points) and 61 s (864 k-points) on 16 vCPUs.", "r²SCAN single point (14 atoms, 432 k-points): 26 s on 16 vCPUs (Intel Xeon).", "Together these used 28 vCPU-minutes."]}}